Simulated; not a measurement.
{"formula": "Ba4Au3Ge20", "space_group": "Pm-3n", "property": "relaxed structure and ground state", "method": {"name": "optB86b-vdW", "program": "VASP 6.6.1", "in_general": "The crystal is relaxed with density functional theory in VASP, a plane-wave PAW code, using optB86b-vdW, a nonlocal van der Waals functional, with spin. DFT starts from a learned potential's guess (PET-MAD or PET-OMat) where that lies near the starting structure, and from the starting structure too where the guess goes far. A few collinear magnetic orders are tried wherever a moment survives, and the relaxation keeps the starting symmetry unless such an order lowers it. All this is at 0 K, for perfectly ordered crystals, without zero-point energy, spin–orbit coupling or a Hubbard U. VASP gives the energies, forces and stresses, and our own optimiser moves the atoms and the cell, with the stress corrected for the finite cutoff."}, "values": {"volume_Å3_per_atom": 23.82, "density_g_per_cm3": 6.69, "formation_energy_eV_per_atom": -0.36, "band_gap_eV": 0.0, "magnetic_order": "none"}, "structure": {"cell": {"a": 10.875}, "sites": [["Ba", "2a", 0, 0, 0], ["Ba", "6c", 0.25, 0, 0.5], ["Au", "6d", 0.25, 0.5, 0], ["Ge", "16i", 0.1831, 0.1831, 0.1831], ["Ge", "24k", 0, 0.1166, 0.3092]], "relaxed_in": "optB86b-vdW", "starting_structure": "a calculated one from the Materials Project", "before_relaxation": {"space_group": "Pm-3n", "cell": {"a": 11.004}, "sites": [["Ba", "2a", 0, 0, 0], ["Ba", "6c", 0.25, 0, 0.5], ["Au", "6d", 0.25, 0.5, 0], ["Ge", "16i", 0.1831, 0.1831, 0.1831], ["Ge", "24k", 0, 0.1167, 0.3086]]}}, "notes_on_the_results": {"notes": ["Relaxed Ba₄Au₃Ge₂₀: space group Pm-3n, 54 atoms in the primitive cell, 23.82 Å³ per atom, 6.69 g/cm³", "Neighbours: Ba1 has 20 Ge (8 at 3.45 and 12 at 3.59 Å). Ba2 has 20 Ge (8 at 3.65, 8 at 4.05 and 4 at 4.22 Å) and 4 Au at 3.85 Å. Au has 4 Ge at 2.53 Å and 4 Ba at 3.85 Å. Ge1 has 4 Ge at 2.52 Å, 4 Ba (1 at 3.45 and 3 at 4.05 Å) and 3 Au at 4.05 Å [9 more Ge at 3.98 to 4.08 Å]. Ge2 has 3 Ge (2 at 2.52 and 1 at 2.54 Å), 1 Au at 2.53 Å and 4 Ba (1 at 3.59, 2 at 3.65 and 1 at 4.22 Å) [11 more Ge at 4.06 to 4.16 Å].", "Formation energy: −0.360 eV per atom, from bcc Ba (space group Im-3m), fcc Au (space group Fm-3m) and Ge (space group Fd-3m).", "Magnetism: no moments survive from a start with parallel spins.", "Band gap (optB86b-vdW): none, so it is a metal. Its Fermi level lies about 0.2 eV below a gap of about 0.3 eV, with 2 holes between them for every 54 atoms. The density of states at the Fermi level, averaged over about 0.1 eV, is 0.28 per eV per atom."]}, "run_times": {"this_calculation": ["The learned potential PET-MAD, first guess at the structure, which DFT may not use (54 atoms): 13 s on 4 vCPUs (AMD EPYC).", "VASP, optB86b-vdW single point, 2 runs (54 atoms): 7.1 min (4 k-points, spin-polarised, light settings) and 19 min (54 k-points) on 32 vCPUs.", "The learned potential PET-OMat, finite-difference Hessian to precondition DFT's relaxation (54 atoms): 11 s on 4 vCPUs (AMD EPYC).", "VASP, optB86b-vdW relaxation (54 atoms, 3×3×3 k-mesh, 10 steps): 1.9 h on 32 vCPUs (Intel Xeon).", "VASP, optB86b-vdW single point with band energies (54 atoms, 54 k-points, bands at 26 k-points): 62 min on 32 vCPUs (AMD EPYC).", "Together these used 109 vCPU-hours."]}}